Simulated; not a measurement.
{"film": "amorphous SiO₂ of ordinary density, built by bond switching", "gas": "Kr", "method": "Plane-wave PAW DFT in VASP 6.6.1, at Γ, in fixed periodic cells with one neutral molecule or atom of the gas. The learned potential PET-MAD-S 1.6, with D3, proposed the sites and paths, and chose the optimiser's steps. Any structure here was then relaxed on r²SCAN+rVV10's own forces, with a cutoff of 400 eV and VASP's standard PAW datasets for most non-metals. Those settings also gave the vibrations, and leave multiple bonds such as N₂'s about 1% too long. Energies are single points at those structures, with more accurate datasets and a cutoff of 600 eV, in r²SCAN+rVV10, rev-vdW-DF2, PBE0-D3(BJ) and r²SCAN. The last lacks long-range dispersion, and any of them may prefer another site or path than the first's. Spin is assumed to be absent. Energies have no zero-point or thermal term, unless they say so.", "cells": "The film is modelled by 5 periodic cells, with no surface, which were chosen from 12 for a low energy and a wide gap. Each was built from chosen groups, with no dangling bond, by Wooten, Winer and Weaire's bond switching on our own rough springs, at a chosen 2.2 g/cm³, so its chemistry is assumed, and a deposited film has more defects. The learned potential PET-MAD-S 1.6 then relaxed each, with or without a brief anneal, and kept whichever of 50 or more local disturbances lowered it, and r²SCAN+rVV10 relaxed it to zero stress. This case tried 5 of them, with their atoms relaxed again in VASP.", "check_against_measurements": "This case has no verdict of its own. r²SCAN+rVV10's medians, with zero-point energy, were compared with measurements by marks that were set beforehand. For He, Ne, H₂, O₂, Ar and N₂ in plain, melt-quenched amorphous SiO₂ they're 0.07 eV from silica glass's heats of solution on average, and five bind too strongly. That passes the mark of 0.1 eV, but is 64% of their mean size, so it shows little more than that they're small. SiO₂ of ordinary density that was built by bond switching does the same.", "known_errors": "These are in r²SCAN+rVV10, with percentages of the values' mean size. A case's cells scatter by 0.12 eV (33%) on average, as a standard deviation, so a median of five is itself rough. In cells of 22 films, nearly all of light elements, eight k-points, relaxing at the final settings, or single points in a second code (our DFT code) each moved the value by at most 0.006 eV (under 2%) on average, as did eight copies of the cell with one molecule, in the learned potential. A harder search from another seed found a site more than 0.05 eV lower in 1 of 30 cells, by 0.38 eV (57% of that one).", "film_alone": {"atoms_in_a_cell": {"Si": 36, "O": 72}, "density_g_per_cm3": 2.24, "median_gap_at_Γ_eV": {"r²SCAN+rVV10": 6.28, "rev-vdW-DF2": 5.5, "PBE0-D3(BJ)": 8.31, "r²SCAN": 6.41}}, "definitions": "A cell's energy of solution is that of moving one molecule or atom from the vacuum to the lowest site found in that cell, and is negative where it binds. The gas has to stay whole, with no new covalent bond, though it may bind to a metal's ion, and H₂O, NH₃, HF and H₂ to any cation. The potential relaxed it from dozens of starts in each cell, and r²SCAN+rVV10 from the lowest few of those. A real film also has rare sites that cells so small lack, which could hold the first of a gas more tightly. The gas's vibrations are harmonic, with the film held. One whose force constant is negative or under 0.05 eV/Å² is listed as soft, and is raised to that wherever it's used. The film's strain energy is that of its atoms as they stand, with the gas taken away, minus the relaxed film's. Two of the film's atoms count as bonded up to 0.33 Å beyond their covalent radii's sum, but not a metal to a metal, Si or Ge, nor two cations that only share an edge. A bond is listed as broken or made only if their distance also changes by more than 0.5 Å.", "cells_with_a_value": 5, "median_energy_of_solution_eV": {"r²SCAN+rVV10": -0.29, "rev-vdW-DF2": -0.25, "PBE0-D3(BJ)": -0.28, "r²SCAN": -0.04}, "methods_with_dispersion_agree": {"on_the_sign": true, "spread_eV": 0.04, "as_a_percent_of_r²SCAN+rVV10's": 14}, "r²SCAN+rVV10's_median_with_the_gas's_zero-point_energy_eV": -0.28, "by_cell": {"cell 1": {"energy_above_the_free_gas_eV": {"r²SCAN+rVV10": -0.28, "rev-vdW-DF2": -0.25, "PBE0-D3(BJ)": -0.28, "r²SCAN": -0.04}, "r²SCAN+rVV10": {"zero-point_energy_above_the_free_gas's_eV": 0.01, "gas's_wavenumbers_per_cm": [20, 40, 70], "nearest_contacts_Å": "Kr···O 3.24, Kr···O 3.35, Kr···O 3.35, Kr···O 3.46, Kr···O 3.50, Kr···O 3.60", "gas's_Bader_charge": 0.01, "from_its_centre_to_the_untouched_film's_nearest_atom_Å": 3.2, "film's_largest_move_Å": "O 0.06", "film's_strain_energy_eV": 0.0, "film's_bonds_changed": "none", "film's_atoms_within_4_Å_of_that_centre": "O 1.82 -1.94 1.86; O -1.36 1.67 -2.56; O -2.71 1.94 -0.39; O 0.76 -2.72 -2.00; O 2.47 2.24 1.06; O -0.39 -1.40 3.30; O 0.20 2.87 2.21; O -2.46 -0.80 -2.61; Si -2.08 2.78 -1.63; Si 1.73 2.45 2.51; O 2.93 -2.58 -0.39"}}, "cell 2": {"energy_above_the_free_gas_eV": {"r²SCAN+rVV10": -0.32, "rev-vdW-DF2": -0.3, "PBE0-D3(BJ)": -0.32, "r²SCAN": -0.08}, "r²SCAN+rVV10": {"zero-point_energy_above_the_free_gas's_eV": 0.01, "gas's_wavenumbers_per_cm": [20, 30, 60], "nearest_contacts_Å": "Kr···O 3.27, Kr···O 3.33, Kr···O 3.62, Kr···O 3.64, Kr···O 3.65, Kr···O 3.72", "gas's_Bader_charge": 0.01, "from_its_centre_to_the_untouched_film's_nearest_atom_Å": 3.25, "film's_largest_move_Å": "O 0.03", "film's_strain_energy_eV": 0.0, "film's_bonds_changed": "none", "film's_atoms_within_4_Å_of_that_centre": "O -2.77 1.47 0.93; O 2.28 -2.15 -1.13; O -0.41 -1.94 3.03; O 2.62 2.53 -0.17; O 3.31 0.31 -1.52; O -1.12 -2.90 -2.04; O 3.10 1.04 1.87; O 1.72 2.01 -2.69; O -0.16 -1.06 -3.64; Si 2.95 1.88 -1.62; O 1.51 -0.13 3.56"}}, "cell 3": {"energy_above_the_free_gas_eV": {"r²SCAN+rVV10": -0.13, "rev-vdW-DF2": -0.06, "PBE0-D3(BJ)": -0.1, "r²SCAN": 0.14}, "r²SCAN+rVV10": {"zero-point_energy_above_the_free_gas's_eV": 0.01, "gas's_wavenumbers_per_cm": [40, 50, 100], "nearest_contacts_Å": "Kr···O 3.00, Kr···O 3.17, Kr···O 3.21, Kr···O 3.31, Kr···O 3.41, Kr···O 3.44", "gas's_Bader_charge": 0.02, "from_its_centre_to_the_untouched_film's_nearest_atom_Å": 2.85, "film's_largest_move_Å": "O 0.17", "film's_strain_energy_eV": 0.04, "film's_bonds_changed": "none", "film's_atoms_within_4_Å_of_that_centre": "O -1.94 1.24 1.93; O 0.55 -1.07 -2.93; O 3.10 -0.83 -0.13; O 2.55 1.43 -1.55; O -2.93 -1.17 1.29; O 1.78 -2.83 0.85; O -0.90 1.19 -3.12; O -0.91 -3.38 0.31; Si 3.46 0.69 -0.40; Si -3.24 0.40 1.43; O 0.84 -3.26 -1.54; Si 0.67 -3.65 0.01; O -2.20 2.69 -1.39; O 3.31 1.60 0.94; O -3.70 1.06 0.04; Si 0.11 0.19 -3.86; Si 0.17 -2.63 -2.87; Si -1.42 1.44 3.45"}}, "cell 4": {"energy_above_the_free_gas_eV": {"r²SCAN+rVV10": -0.3, "rev-vdW-DF2": -0.3, "PBE0-D3(BJ)": -0.33, "r²SCAN": -0.1}, "r²SCAN+rVV10": {"zero-point_energy_above_the_free_gas's_eV": 0.0, "gas's_wavenumbers_per_cm": ["soft", 20, 20], "nearest_contacts_Å": "Kr···O 3.61, Kr···O 3.74, Kr···O 3.78, Kr···O 3.89, Kr···O 3.96, Kr···O 3.98", "gas's_Bader_charge": 0.01, "from_its_centre_to_the_untouched_film's_nearest_atom_Å": 3.6, "film's_largest_move_Å": "O 0.05", "film's_strain_energy_eV": 0.0, "film's_bonds_changed": "none", "film's_atoms_within_4_Å_of_that_centre": "O 0.89 -1.77 -3.02; O -2.84 2.43 -0.25; O 2.37 -1.13 2.72; O 1.61 3.52 -0.41; O 3.69 0.71 1.27; O 3.23 -1.12 -2.04"}}, "cell 5": {"energy_above_the_free_gas_eV": {"r²SCAN+rVV10": -0.29, "rev-vdW-DF2": -0.24, "PBE0-D3(BJ)": -0.27, "r²SCAN": -0.04}, "r²SCAN+rVV10": {"zero-point_energy_above_the_free_gas's_eV": 0.01, "gas's_wavenumbers_per_cm": [40, 40, 80], "nearest_contacts_Å": "Kr···O 3.26, Kr···O 3.30, Kr···O 3.40, Kr···O 3.42, Kr···O 3.51, Kr···O 3.53", "gas's_Bader_charge": 0.01, "from_its_centre_to_the_untouched_film's_nearest_atom_Å": 3.21, "film's_largest_move_Å": "O 0.05", "film's_strain_energy_eV": 0.01, "film's_bonds_changed": "none", "film's_atoms_within_4_Å_of_that_centre": "O -1.65 -2.80 0.16; O 0.67 3.09 0.97; O -0.47 -2.11 -2.62; O 3.28 -0.61 0.76; O 2.37 1.45 2.16; O -2.54 -0.45 -2.41; O 2.83 2.09 -0.29; O -3.46 -0.85 -0.01; Si 2.22 2.65 1.08; O -0.26 0.37 -3.60; Si -1.26 -0.88 -3.31; O -1.50 0.10 3.44; Si -3.06 -2.25 0.71; O 3.00 -2.22 -1.43"}}}, "run_times": ["r²SCAN+rVV10 relaxation and vibrations of the free gas, in VASP (1 atoms): 47 s on 16 vCPUs (AMD EPYC).", "single points in r²SCAN+rVV10, then rev-vdW-DF2, then r²SCAN, then PBE0-D3(BJ), in VASP, 16 runs (1 to 109 atoms): 177 to 1,802 s each on 16 vCPUs (AMD EPYC, Intel Xeon).", "r²SCAN+rVV10 relaxation of the film alone, in VASP, 9 runs (108 atoms): 242 to 495 s each on 16 vCPUs (AMD EPYC, Intel Xeon).", "the search for sites and paths with the learned potential PET-MAD-S 1.6, 5 runs (109 atoms): 776 to 1,827 s each on 16 vCPUs (AMD EPYC, Intel Xeon).", "r²SCAN+rVV10 relaxation of the gas at a site, in VASP, 15 runs (109 atoms): 156 to 554 s each on 16 vCPUs (AMD EPYC, Intel Xeon).", "r²SCAN+rVV10 search for the saddle at a top, in VASP, 6 runs (109 atoms): 328 to 571 s each on 16 vCPUs (AMD EPYC, Intel Xeon).", "r²SCAN+rVV10 relaxations from both sides of the highest top, in VASP, 5 runs (109 atoms): 1,055 to 2,291 s each on 16 vCPUs (AMD EPYC).", "single points in r²SCAN+rVV10, in VASP, 10 runs (108 atoms): 192 to 399 s each on 16 vCPUs (AMD EPYC, Intel Xeon).", "r²SCAN+rVV10 vibrations of the gas in the held film, in VASP, 10 runs (109 atoms): 427 to 671 s each on 16 vCPUs (AMD EPYC, Intel Xeon)."]}